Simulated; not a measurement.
{"formula": "Ca3B2N4", "space_group": "Pnnm", "property": "point defect", "of": {"defect": "interstitial Ca"}, "method": {"name": "HSE06 supercell at one k-point, with the atoms held where r²SCAN left them after a search in PBEsol, and corrected for its size", "program": "VASP 6.6.1, with our DFT code for the band gap and the permittivities, and pydefect 0.10.1 for the correction"}, "notes": ["Charges from +2 to 0 were calculated, in a supercell of 108 atoms whose images lie 12.6 Å apart. There, at one mean-value k-point, away from Γ, VASP relaxed six defect structures with PBEsol, and then, with r²SCAN, the best at each charge that the defect held. A relaxation stops, often at its first step in the second functional, once it is predicted to gain under 4 meV more in the first or 8 meV in the second, and that gain is counted. One that runs out of steps may have up to 50 meV left. The size correction (after Kumagai and Oba) uses a static permittivity of 13.5 to 14.4 by axis.", "Only its likeliest places were calculated, so a lower one may have been missed. Only the nearest neighbours are listed, so longer bonds may be left out.", "The remaining notes are on the crystal's structure and ground state.", "The gap in r²SCAN is typically 20 to 30% too narrow, by our tests."], "caution": "Some of these results are doubtful; see the notes after them.", "values": {"host_band_gap_eV": 3.57, "stable_charges": [2, 1, 0], "further_charges_may_be_stable": true, "transition_levels": [{"charges": "+2/+1", "above_valence_band_eV": 3.45, "below_conduction_band_eV": 0.12, "kind": "shallow donor"}, {"charges": "+1/0", "above_valence_band_eV": 3.54, "below_conduction_band_eV": 0.03, "kind": "shallow donor"}]}, "structure": {"cell": {"a": 7.354, "b": 10.429, "c": 10.191}, "sites": [["Ca", "2a", 0, 0, 0], ["Ca", "2b", 0, 0, 0.5], ["Ca", "2c", 0, 0.5, 0], ["Ca", "4g", 0.2471, 0.2416, 0], ["Ca", "8h", 0.0096, 0.7394, 0.2536], ["B", "4g", 0.259, 0.7399, 0], ["B", "8h", 0.238, 0.0043, 0.2553], ["N", "4g", 0.0773, 0.7457, 0], ["N", "4g", 0.4392, 0.728, 0], ["N", "8h", 0.2067, 0.1031, 0.1762], ["N", "8h", 0.2337, 0.4082, 0.1602]], "relaxed_in": "r²SCAN", "starting_structure": "a calculated one from the Alexandria database"}, "ground_state": {"method": "r²SCAN", "program": "our DFT code", "energy_above_hull_meV_per_atom": 0, "magnetic_order": "none"}, "notes_on_the_results": {"notes": ["VASP then ran HSE06 on two of the defect's structures and on the perfect cell, with the atoms held. Those are the states that were stable in r²SCAN or might become so, and the hybrid hasn't tested any other charge. The valence-band top is the perfect cell's highest level, moved by r²SCAN's step from its k-point to the true top, and the gap of 3.6 eV is HSE06's by our DFT code.", "As the Fermi level rises through the gap, the defect's charge goes from +2 to +1, then 0. (+2/+1) is shallow: no deeper state of its electron was found, and a hydrogen-like model with a calculated band mass of 0.45 free-electron masses binds it by roughly 0.12 eV. (+1/0) is shallow: no deeper state of its electron was found, and a hydrogen-like model with a calculated band mass of 0.45 free-electron masses binds it by roughly 0.031 eV. No negative state was found to be stable in the gap.", "Counting from the valence-band top, the study from r²SCAN's energies, in the same gap, has (+2/+1) shallow, about 0.12 eV from the conduction-band bottom by a hydrogen-like model; (+1/0) shallow, about 0.031 eV from the conduction-band bottom by a hydrogen-like model.", "At a charge of +2, it has 6 N at 2.56 to 2.65 Å.", "In HSE06 some of the charge is in a band at a charge of +1, so that state is left out.", "No run was made at a negative charge, since the search stops where PBEsol shows no level of the defect's own for more electrons, so such a state isn't ruled out.", "These further numbers aren't settled. A state at a charge of +1 isn't counted, since some of the charge is in a band. If it is counted, then by HSE06's own states, at +2 and +1, (+2/+1) lies 0.17 eV below the conduction-band bottom. The energy of so spread an electron depends on the cell. At its one k-point, the perfect crystal's lowest empty level lies 0.34 eV above the conduction-band bottom, and the electron gains up to 0.08 eV by exchange with itself.", "A shallow level's depth isn't the hybrid's own, since the model takes its mass and permittivity from the study in r²SCAN. HSE06 often makes so wide a gap too narrow, by a few tenths of an eV or, in the widest, by over 2 eV, so levels may lie further from one edge or both than is given, and one just inside the true gap may be missed.", "Another form of this crystal is 3 meV per atom lower, so this one may be unstable to a distortion that this supercell can't hold."], "on_the_method": {"known_error": "This sort of defect wasn't checked systematically, but donors' levels deeper than 0.1 eV were 0.3 eV from measured ones on average, and anion vacancies' 0.5 eV."}}, "run_times": {"this_property": ["Our DFT code, r²SCAN single point (54 atoms, 3×3×3 k-mesh): 15 s on 16 vCPUs (AMD EPYC).", "Our DFT code, HSE06 single point (54 atoms, 3×3×3 k-mesh): 4.8 min on 32 vCPUs (AMD EPYC).", "Our DFT code, r²SCAN single point with band energies (54 atoms, 36 k-points, bands at 4 k-points): 28 s on 16 vCPUs (AMD EPYC).", "Our DFT code, r²SCAN DFPT Γ-point phonons, permittivity and Born charges with their ground state (54 atoms, 24 k-points, further k-points of its own for the field's response): 4.8 min on 16 vCPUs (AMD EPYC).", "pydefect, finite-size charge corrections, 7 runs: 2 to 3 s each on 4 vCPUs (AMD EPYC), summing to 17 s.", "Its runs, timed or not, include those on the perfect crystal, and the semilocal search for the defect's structures."]}}